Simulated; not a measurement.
{"formula": "MgMn4Cr2O12", "space_group": "C2", "property": "a calculation that gave no result", "of": {"calculation": "magnetocrystalline anisotropy", "settings": {"functional": "r2SCAN", "self-consistent": false}}, "method": {"name": "magnetocrystalline anisotropy, for the crystal as relaxed in r²SCAN+U+rVV10 (U = 1.7 eV on Mn and 1 eV on Cr)", "program": "dft"}, "notes": ["The remaining notes are on the crystal's structure and ground state.", "In our tests on oxides, the gap in r²SCAN with a U missed measured ones by 0.5 eV on average, and was about as often too wide as too narrow.", "r²SCAN+U+rVV10 can choose the wrong magnetic order, or give one to a crystal that really has none."], "caution": "The crystal's structure or ground state is in some doubt; see the notes after the results.", "structure": {"cell": {"a": 8.642, "b": 4.972, "c": 9.574, "beta": 99.12}, "sites": [["Mg", "2a", 0, 0.0813, 0], ["Mn", "4c", 0.0427, 0.4175, 0.2643], ["Mn", "4c", 0.1248, 0.9147, 0.7358], ["Cr", "4c", 0.2106, 0.9147, 0.2669], ["O", "4c", 0.0192, 0.7597, 0.154], ["O", "4c", 0.1014, 0.5878, 0.6378], ["O", "4c", 0.1337, 0.2393, 0.8465], ["O", "4c", 0.0541, 0.0881, 0.3633], ["O", "4c", 0.2265, 0.5704, 0.3627], ["O", "4c", 0.3174, 0.7499, 0.8461]], "relaxed_in": "r²SCAN+U+rVV10 (U = 1.7 eV on Mn and 1 eV on Cr)", "starting_structure": "a calculated one from the Materials Project"}, "ground_state": {"method": "r²SCAN+U+rVV10", "program": "dft", "energy_above_hull_meV_per_atom": 90, "magnetic_order": "ferromagnetic", "kind_of_order_is_decided_in_this_method": false}, "notes_on_the_results": {"notes": ["The anisotropy is not settled, since the spins' response to spin–orbit coupling comes out unstable. An unstable response may be the method's fault, or the calculated collinear order may be no minimum.", "The remaining notes are on the crystal's structure and ground state.", "The crystal's relaxation moved far from the starting structure.", "The magnetic order is undecided, since the lowest states are too close to rank with confidence.", "The gap depends on the order: in r²SCAN+U+rVV10 and on the same k-points, another state, with opposed spins and no net moment, has a gap that is 0.08 eV wider."]}, "run_times": {"this_calculation": ["r²SCAN single point with force-theorem magnetic anisotropy, stopped by an error, 3 runs (19 atoms, 50 k-points, spin-polarised): 30 to 77 s each on 16 vCPUs (AMD EPYC), summing to 2.6 min."]}}